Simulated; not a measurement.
{"formula": "MoS2", "space_group": "R3m", "property": "Seebeck coefficient against doping and temperature", "of": {"carriers": "electrons"}, "method": {"name": "Boltzmann equation at a constant relaxation time, on HSE06's bands with spin–orbit coupling, as our own script fitted them to its levels and r²SCAN's", "program": "The DFT code and BoltzTraP2 26.3.1", "known_error": "In our only tests with gaps over 1 eV in r²SCAN, on three oxides and TiCoSb, whose gaps reach 2.2 eV, it fell short of all 14 measured coefficients, typically by a third."}, "notes": ["BoltzTraP2 interpolated the bands from 356 k-points that symmetry leaves distinct, and misses further points near the edges by about 1 meV.", "Each mass is that of one parabolic band with as many electrons and the same conductivity or Seebeck coefficient.", "While one sign of carrier conducts, the coefficient depends on how the relaxation time changes with energy, and not on its length. The second set of values has scattering in proportion to the density of states, which in doped crystals missed measurements by more, nearly always falling short, and sometimes had the wrong sign.", "Doping only moves the Fermi level in the static crystal's bands, which is crude at 10²¹ per cm³. Phonon drag and polarons are left out, and whether the crystal can be so doped or so heated isn't calculated."], "caution": "Some of these results are doubtful; see the notes after them.", "values": {"net_doping_per_cm3": [1e+18, 1e+19, 1e+20, 1e+21], "seebeck_coefficient_microvolt_per_K": {"300 K": [-601, -403, -212, -70], "600 K": [-693, -495, -300, -128], "900 K": [-748, -551, -354, -171]}, "seebeck_coefficient_with_scattering_by_density_of_states_microvolt_per_K": {"300 K": [-561, -364, -174, -32], "600 K": [-640, -442, -246, -74], "900 K": [-680, -490, -294, -110]}, "seebeck_coefficient_by_axis_microvolt_per_K": {"a": {"300 K": [-597, -399, -207, -63], "600 K": [-684, -486, -290, -117], "900 K": [-736, -538, -342, -158]}, "c": {"300 K": [-807, -607, -392, -131], "600 K": [-824, -626, -422, -201], "900 K": [-843, -648, -448, -240]}}, "conductivity_over_relaxation_time_1e18_per_ohm_m_s": {"300 K": [0.047, 0.46, 4.5, 39], "600 K": [0.041, 0.41, 4.1, 37], "900 K": [0.037, 0.37, 3.6, 33]}, "conductivity_over_relaxation_time_by_axis_1e18_per_ohm_m_s": {"a": {"300 K": [0.069, 0.68, 6.6, 53], "600 K": [0.058, 0.58, 5.7, 48], "900 K": [0.049, 0.48, 4.8, 42]}, "c": {"300 K": [0.0025, 0.025, 0.33, 12], "600 K": [0.0085, 0.085, 0.92, 14], "900 K": [0.013, 0.13, 1.3, 16]}}, "undoped_seebeck_coefficient_microvolt_per_K": {"900 K": -53}, "undoped_seebeck_coefficient_with_scattering_by_density_of_states_microvolt_per_K": {"900 K": 634}, "undoped_seebeck_coefficient_by_axis_microvolt_per_K": {"a": {"900 K": -151}, "c": {"900 K": 331}}, "undoped_conductivity_over_relaxation_time_1e18_per_ohm_m_s": {"900 K": 0.0019}, "undoped_conductivity_over_relaxation_time_by_axis_1e18_per_ohm_m_s": {"a": {"900 K": 0.0022}, "c": {"900 K": 0.0011}}, "undoped_carriers_of_each_sign_per_cm3": {"900 K": 2.5e+16}, "fermi_level_above_the_conduction_band_bottom_eV": {"300 K": [-0.12, -0.06, 0.01, 0.14], "600 K": [-0.3, -0.18, -0.05, 0.11], "900 K": [-0.5, -0.32, -0.13, 0.08]}, "conductivity_mass_in_electron_masses": {"300 K": [0.61, 0.61, 0.62, 0.72], "600 K": [0.68, 0.68, 0.69, 0.77], "900 K": [0.77, 0.77, 0.78, 0.85]}, "seebeck_mass_in_electron_masses": {"300 K": [2.3, 2.3, 2.3, 2.4], "600 K": [2.4, 2.4, 2.4, 2.5], "900 K": [2.4, 2.4, 2.4, 2.5]}, "highest_power_factor_over_relaxation_time_1e10_W_per_m_K2_s": {"300 K": 23, "600 K": 61, "900 K": 97}, "doping_at_that_power_factor_per_cm3": {"300 K": 3e+20, "600 K": 8e+20, "900 K": 1e+21}, "seebeck_coefficient_at_that_power_factor_microvolt_per_K": {"300 K": -138, "600 K": -140, "900 K": -171}, "gap_of_these_bands_eV": 1.41}, "structure": {"cell": {"a": 3.175, "c": 18.585}, "sites": [["Mo", "3a", 0, 0, 0], ["S", "3a", 0, 0, 0.2497], ["S", "3a", 0, 0, 0.417]], "relaxed_in": "r²SCAN+rVV10", "starting_structure": "a measured one from the Crystallography Open Database"}, "ground_state": {"method": "r²SCAN+rVV10", "program": "dft", "energy_above_hull_meV_per_atom": 0, "magnetic_order": "none"}, "notes_on_the_results": {"notes": ["The bands are r²SCAN's, corrected by a fit to HSE06's own levels at 76 k-points. Near the edges the fit misses a point that is left out of it by about 4 meV, on average.", "The bands have a gap of 1.41 eV, against a gap of 1.01 eV in r²SCAN with spin–orbit coupling.", "Within 0.3 eV of their bottom, the conduction bands have minima at a point near k = (0.33, 0.33, 0.34) (2 valleys), at a point near k = (0.18, 0.18, 0) (6 valleys, with one spin, 0.05 eV higher) and at a point near k = (0.18, 0.18, 0) (6 valleys, with one spin, 0.12 eV higher). Here k is in the reciprocal axes of the conventional cell. Valleys with a barrier of under 15 meV between them count as one. Where the coupling parts the spins, a valley that is named for a point may lie beside it.", "The undoped values hang on the gap, and the coefficient above all on the assumption that electrons and holes have the same relaxation time. At 900 K the two sets disagree even in its sign, so the bands alone don't settle it. At 900 K they hold only for a perfect crystal, since a real one's defects can outnumber so few carriers. At 300 and 600 K the gap is too wide for the sums to give them.", "The values without an axis are for grains of all orientations side by side. It can conduct under 5% as well along c as it does at best, so the coefficient there is of little use, and a few carriers of the other sign can set it.", "The highest power factor is sought among the dopings of 10¹⁷ to 10²¹ per cm³ that give the coefficient the carriers' own sign, and leave the Fermi level within 0.5 eV of the gap. At 900 K it is still rising at one of those limits.", "The remaining notes are on the crystal's structure and ground state.", "At its size, the gap in r²SCAN+rVV10 is typically 20 to 40% too narrow, by our tests, and can be under half the real one."]}, "run_times": {"this_property": ["r²SCAN single point, 2 runs (3 atoms): 2 s (196 k-points) and 5 s (722 k-points) on 4 vCPUs (Intel Xeon).", "r²SCAN single point with band energies, 2 runs (3 atoms, 196 k-points): 3 s (bands at 38 k-points) and 8 s (bands at 151 k-points) on 4 vCPUs.", "r²SCAN+SOC single point with band energies, 5 runs (3 atoms, 196 k-points): from 6 s (bands at 28 k-points) to 41 s (bands at 218 k-points) on 4 vCPUs, summing to 80 s.", "Gaussian-process model of a hybrid's correction to the bands, 3 runs: 1 to 2 s each on 4 vCPUs (AMD EPYC), summing to 4 s.", "HSE06+SOC single point with band energies, 2 runs (3 atoms, 196 k-points, light settings): 2.6 min (bands at 20 k-points) and 7.4 min (bands at 28 k-points) on 16 vCPUs.", "BoltzTraP2, band interpolation and Boltzmann transport (3 atoms, 6 bands, 356 irreducible k-points): 7 s on 4 vCPUs (AMD EPYC).", "BoltzTraP2, band interpolation and search for valleys (3 atoms, 6 bands, 356 irreducible k-points): 5 s on 4 vCPUs (AMD EPYC).", "Together these used 2.8 vCPU-hours."]}}